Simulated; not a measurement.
{"formula": "B4C", "space_group": "R-3m", "property": "core-level binding energy in X-ray photoemission", "of": {"line": "C 1s"}, "method": {"name": "HSE06 without the valence electrons' spin–orbit coupling, with a core electron taken out of one atom in a supercell of 120 atoms, and the valence electrons relaxed (ΔSCF)", "program": "dft", "known_error": "In our tests without moments, this calculation in HSE06 missed 25 measured lines of B to Ti by 0.45 eV on average, mostly on the low side."}, "notes": ["The hole leaves the supercell charged. The DFT code adds 0.28 eV for its periodic images, with the electrons' permittivity of 7.3 to 8.9 that it gives in r²SCAN.", "Counted from the valence band's top, an energy tells as much of that top as of the atom's charge, and a spectrum that is counted from the Fermi level would lie higher.", "The sites of C are numbered as the structure lists them, and a value without a site is the mean over its atoms.", "The energies are the calculation's own, with no measured line to set their scale. In the supercell, the DFT code's search for a lower state of the electrons was off. Satellites, vibrations and surfaces are left out.", "The remaining notes are on the crystal's structure and ground state.", "A real form can lie above another if it is made at high pressure or temperature. DFT can also misrank two forms, as r²SCAN puts rutile above anatase, and hcp Co above bcc.", "The gap in r²SCAN is typically 20 to 30% too narrow, by our tests."], "structure": {"cell": {"a": 5.632, "c": 12.076}, "sites": [["B", "18h", 0.1079, 0.8921, 0.3861], ["B", "18h", 0.166, 0.834, 0.1404], ["C", "3a", 0, 0, 0], ["C", "6c", 0, 0, 0.1098]], "relaxed_in": "r²SCAN", "starting_structure": "a calculated one from the Alexandria database"}, "values": {"binding_energy_from_the_valence_band_top_eV": 283.16, "binding_energy_from_the_valence_band_top_by_site_eV": {"C1": 284.76, "C2": 282.36}, "counted_from": "the valence band's top"}, "ground_state": {"method": "r²SCAN", "program": "dft", "energy_above_hull_meV_per_atom": 78, "magnetic_order": "none"}, "notes_on_the_results": {"notes": ["The remaining notes are on the crystal's structure and ground state.", "The crystal lies 78 meV per atom above another structure of this formula, one from the Materials Project in space group Cm."]}, "run_times": {"this_property": ["HSE06 single point (15 atoms, 4×4×4 k-mesh): 6 s on 16 vCPUs (AMD EPYC).", "r²SCAN DFPT permittivity and Born charges with their ground state (15 atoms, 175 k-points, further k-points of its own for the field's response): 9 s on 16 vCPUs (AMD EPYC).", "pydefect, image-charge correction: 2 s on 4 vCPUs (AMD EPYC).", "HSE06 ΔSCF core-level binding energy from a ground state and a spin-polarised core-hole run, 2 runs (120 atoms, 2×2×2 k-mesh): 7.2 to 9.8 min each on 32 vCPUs (AMD EPYC).", "r²SCAN single point (15 atoms, 4×4×4 k-mesh): 5 s on 4 vCPUs (AMD EPYC).", "r²SCAN ΔSCF core-level binding energy from a ground state and a spin-polarised core-hole run, with its final state rejected (120 atoms, 2×2×2 k-mesh): 48 s on 16 vCPUs (AMD EPYC).", "Together these used 9.3 vCPU-hours."]}}